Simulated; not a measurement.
{"formula": "Pr2CuO4", "space_group": "I4/mmm", "property": "lattice thermal conductivity", "of": {"temperature_K": 300}, "method": {"name": "the phonons' Boltzmann equation with three-phonon, four-phonon and isotope scattering but none by spins, and wave-like tunnelling between branches, on forces from r²SCAN", "program": "Our DFT code, phono3py 4.13 and FourPhonon 1.3, with our own scripts for the force constants", "known_error": "In our test of r²SCAN near 300 K on 44 crystals that are bonded in three dimensions, it lay typically 13% above single crystals' measured values and 50% above polycrystals', and one in ten was off by a factor of 2. None of those was a metal or a magnet, or held hydrogen."}, "notes": ["The conductivity is a mean over directions, for the perfect lattice as it is at 0 K, whether or not that survives to this temperature.", "The force constants were fitted to the forces in 50 randomly displaced supercells, with Born charges found by perturbation theory in our DFT code with PBEsol+U, on the crystal as relaxed in that, with a U of 7 eV on Cu.", "The strongest bonds set the cubic forces' share, which says little of a loosely held atom.", "The carriers' medians are weighted by the heat that each mode carries, and that of the free path needn't be the product of the other two. These medians follow whichever modes still carry the heat, so more scattering can raise them.", "The carriers' speed along a direction is only its part that way, and the figures that name no direction are of the mean.", "Branches are counted from the lowest at each wavevector.", "The phonons' mesh has 1,690 wavevectors, and a listed mode's share of the heat is that of all its equivalent wavevectors together. The modes nearest Γ also stand for the longer waves that the mesh misses, so their shares, and those of the lowest frequencies, depend on the mesh.", "Tunnelling between branches is in the conductivity, and is left out of the shares of the heat and of the medians.", "The 4f levels of Pr, which scatter phonons and hold heat in a real crystal, are left out.", "An element's sites are numbered in the order in which the structure lists them.", "The heat capacity and the diffusivity too are the vibrations' alone.", "Wavevectors q are in the reciprocal axes of the conventional cell.", "Our tests of these vibrations against measurement had no crystal with a partly filled 4f shell in the core.", "The remaining notes are on the crystal's structure and ground state.", "Pr is calculated as trivalent, with its 4f electrons held in the core, so their moment and levels are left out. Its PAW file is pslibrary's, regenerated with an added f projector that was set by agreement with VASP.", "Pr's filled 4f level can really lie above the anions' bands, and narrow the gap greatly.", "r²SCAN can choose the wrong magnetic order, or give one to a crystal that really has none."], "caution": "The crystal's structure or ground state is in some doubt; see the notes after the results.", "values": {"conductivity_W_per_m_K": 7.4, "conductivity_by_axis_W_per_m_K": {"a": 8.9, "b": 8.9, "c": 4.3}, "isotopically_pure_conductivity_W_per_m_K": 7.4, "conductivity_in_100_nm_grains_W_per_m_K": 5.3, "conductivity_by_axis_within_one_100_nm_grain_W_per_m_K": {"a": 6.5, "b": 6.5, "c": 3.1}, "frequency_below_which_heat_is_carried_in_100_nm_grains_cm-1": {"50%": 113, "90%": 411}, "percent_of_heat_by_the_lowest_three_branches_in_100_nm_grains": 51, "lattice_thermal_diffusivity_mm2_per_s": 3.0, "isochoric_heat_capacity_MJ_per_m3_K": 2.48, "heat_carriers": {"median_free_path_nm": 14, "median_speed_km_per_s": 3.1, "median_lifetime_ps": 5.8, "percent_of_heat_capacity_that_carries_half_the_heat": 2.5}, "heat_carriers_along_the_best_direction": {"median_speed_km_per_s": 2.5, "median_lifetime_ps": 5.6, "percent_of_heat_capacity_that_carries_half_the_heat": 1.9}, "heat_carriers_along_the_worst_direction": {"median_speed_km_per_s": 2.1, "median_lifetime_ps": 7.2, "percent_of_heat_capacity_that_carries_half_the_heat": 0.57}, "frequency_below_which_heat_is_carried_cm-1": {"50%": 86, "90%": 394}, "percent_of_heat_by_frequency_cm-1": {"0 to 50": 28, "50 to 100": 29, "100 to 150": 15, "150 to 200": 7, "200 to 250": 3, "250 to 300": 1, "300 to 350": 1, "350 to 400": 6, "400 to 450": 6, "over 450": 3}, "percent_of_heat_by_branch": {"1": 12, "2": 33, "3": 19, "4": 4, "5": 4, "6": 2, "7 to 21": 26}, "modes_that_carry_the_most_heat": [{"branch": 2, "at": "q = (1/13, 0, 0)", "equivalent_wavevectors": 4, "frequency_cm-1": 27, "speed_km_per_s": 4.0, "lifetime_ps": 220, "percent_of_heat": 10.1}, {"branch": 2, "at": "q = (1/13, 0, 1/5)", "equivalent_wavevectors": 8, "frequency_cm-1": 30, "speed_km_per_s": 3.7, "lifetime_ps": 36, "percent_of_heat": 2.2}, {"branch": 3, "at": "q = (1/13, 0, 0)", "equivalent_wavevectors": 4, "frequency_cm-1": 39, "speed_km_per_s": 5.8, "lifetime_ps": 23, "percent_of_heat": 2.2}, {"branch": 3, "at": "q = (1/13, 1/13, 0)", "equivalent_wavevectors": 4, "frequency_cm-1": 61, "speed_km_per_s": 6.2, "lifetime_ps": 25, "percent_of_heat": 2.2}, {"branch": 3, "at": "q = (0, 0, 1/5)", "equivalent_wavevectors": 2, "frequency_cm-1": 31, "speed_km_per_s": 5.7, "lifetime_ps": 62, "percent_of_heat": 2.2}, {"branch": 1, "at": "q = (1/13, 0, 1/5)", "equivalent_wavevectors": 8, "frequency_cm-1": 29, "speed_km_per_s": 3.4, "lifetime_ps": 41, "percent_of_heat": 2.1}, {"branch": 3, "at": "q = (1/13, 1/13, 1/5)", "equivalent_wavevectors": 8, "frequency_cm-1": 63, "speed_km_per_s": 5.7, "lifetime_ps": 13, "percent_of_heat": 1.7}, {"branch": 3, "at": "q = (1/13, 0, 1/5)", "equivalent_wavevectors": 8, "frequency_cm-1": 45, "speed_km_per_s": 5.2, "lifetime_ps": 13, "percent_of_heat": 1.5}], "heat_capacity_weighted_anharmonic_linewidth_percent_of_frequency": 2.6, "cubic_forces_at_classical_thermal_displacements_percent_of_harmonic": 16, "four_phonon_percent_of_heat_carrying_phonons_scattering": 7, "tunnelling_percent_of_conductivity": 4}, "structure": {"cell": {"a": 3.975, "c": 12.43}, "sites": [["Pr", "4e", 0, 0, 0.3514], ["Cu", "2a", 0, 0, 0], ["O", "4c", 0, 0.5, 0], ["O", "4d", 0, 0.5, 0.25]], "relaxed_in": "r²SCAN", "starting_structure": "a measured one from the Crystallography Open Database"}, "ground_state": {"method": "r²SCAN", "program": "our DFT code", "energy_above_hull_meV_per_atom": 0, "magnetic_order_without_4f_moments": "antiferromagnetic"}, "notes_on_the_results": {"notes": ["The forces are those of the antiferromagnetic state that was calculated, at 0 K. Its spins then have less symmetry than the crystal, so the fit averages the force constants over their domains, and misses the harmonic forces by 1.1%. Heat that the spins carry is left out, and so is their scattering of phonons. That scattering would lower the lattice's part, above all where the spins are disordered. In our test at 300 K, MnF₂, MnO and MnTe, and NiO and Fe₂O₃ with a U, came out at 0.7 to 1.4 times their measured conductivities, but Cr₂O₃ at 3.4 times.", "The conductivity would be 8% higher without four-phonon scattering, and 1% higher in the relaxation-time approximation.", "Our own correction for the longest sound waves, which phono3py's mesh samples poorly, gives 11% of the conductivity.", "The grains' walls are taken to scatter every phonon. The conductivity in grains includes 0.32 W/(m K) of tunnelling, which was calculated again with the walls' scattering added to the modes' widths. The values by axis within one grain include tunnelling.", "Tunnelling isn't calculated again for the mean values without four-phonon scattering and with one isotope of each element, but is held at 0.31 W/(m K).", "By the fitted force constants, the lowest optical mode at Γ is 124 cm⁻¹, moving the atoms mostly perpendicular to c, with 53% of its kinetic energy on Cu, 25% on O (23% on O1) and 22% on Pr; and the lowest mode of the waves that double the cell, at the zone-boundary point q = (0, 0, 1), is 55 cm⁻¹, moving the atoms mostly perpendicular to c, with 91% of its kinetic energy on Pr. A mode can be low because its atoms are heavy, so these shares needn't show which atom is held most loosely.", "A separate calculation of its harmonic spectrum, by frozen waves, found no imaginary mode at its own wavevectors.", "The remaining notes are on the crystal's structure and ground state.", "Without a U, the gap in r²SCAN of a compound with moments on an open d shell can be several times too narrow."]}, "run_times": {"this_property": ["Drawing of randomly displaced supercells: 1 s on 4 vCPUs (AMD EPYC).", "Our DFT code, r²SCAN single point, 54 runs (spin-polarised): from 34 s (56 atoms, 18 k-points) to 3.2 min (70 atoms, 60 k-points) on 16 vCPUs (AMD EPYC), summing to 62 min.", "Our DFT code, PBEsol+U single point, 6 runs (14 atoms, spin-polarised): from 8 s (36 k-points, light settings) to 32 s (256 k-points) on 4 vCPUs (AMD EPYC), summing to 98 s.", "Our DFT code, PBEsol+U search for the lowest filling of the orbitals, 2 runs (14 atoms, 3×3×3 k-mesh, spin-polarised, light settings): 8 to 11 s each on 4 vCPUs (AMD EPYC).", "Our DFT code, PBEsol+U relaxation (14 atoms, 96 k-points, spin-polarised, 7 steps): 37 s on 16 vCPUs (AMD EPYC).", "Our DFT code, PBEsol+U single point with band energies, 3 runs (14 atoms, 200 k-points, spin-polarised): from 11 s (bands at 49 k-points) to 15 s (bands at 128 k-points) on 16 vCPUs (AMD EPYC), summing to 37 s.", "Our DFT code, PBEsol+U DFPT permittivity and Born charges with their ground state (14 atoms, 200 k-points, 800-point k-mesh for the field's response in a reduced basis, spin-polarised): 5.3 min on 16 vCPUs (AMD EPYC).", "phono3py and FourPhonon, phonon Boltzmann transport with three-phonon scattering and randomly sampled four-phonon processes, after a fit of force constants to given forces (7 atoms, 1,690 three-phonon q-points): 4.8 min on 16 vCPUs (AMD EPYC).", "Together these used 20 vCPU-hours."]}}